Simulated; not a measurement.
{"formula": "SrYAuSe2S", "space_group": "Cmcm", "property": "effective masses", "method": {"name": "r²SCAN without spin–orbit coupling or phonons, as the bare bands' conductivity masses, averaged over each edge's carriers at 300 K", "program": "The DFT code and BoltzTraP2 26.3.1", "known_error": "In our tests against HSE06 with spin–orbit coupling, r²SCAN's mean masses were 8% off for the electrons of 12 semiconductors and 13% off for the holes of nine, which were mostly too light."}, "notes": ["A carrier's mass is the harmonic mean over directions.", "The distance to the next band is the least at one k-point, among the states within 0.1 eV of the edge.", "Spin–orbit coupling on its heavy atoms can change the masses markedly.", "The remaining notes are on the crystal's structure and ground state.", "The gap in r²SCAN is typically 20 to 30% too narrow, by our tests."], "structure": {"cell": {"a": 4.121, "b": 13.642, "c": 10.404}, "sites": [["Sr", "4c", 0, 0.2554, 0.25], ["Y", "4a", 0, 0, 0], ["Au", "4c", 0, 0.5279, 0.25], ["Se", "8f", 0, 0.3551, 0.5541], ["S", "4c", 0, 0.9169, 0.25]], "relaxed_in": "r²SCAN", "starting_structure": "a calculated one from the Open Quantum Materials Database"}, "values": {"electron_mass_mₑ": 0.37, "electron_masses_by_direction_mₑ": {"along a": 0.33, "along b": 0.35, "along c": 0.42}, "electron_density_of_states_mass_mₑ": 0.34, "effective_density_of_conduction_states_at_300_K_per_cm3": 5.1e+18, "conduction_bottom_at": "Γ", "distance_to_the_next_conduction_band_eV": 0.24, "hole_mass_mₑ": 0.59, "hole_masses_by_direction_mₑ": {"along a": 0.29, "along b": 1.1, "along c": 1.3}, "hole_density_of_states_mass_mₑ": 0.69, "effective_density_of_valence_states_at_300_K_per_cm3": 1.4e+19, "valence_top_at": "Γ", "distance_to_the_next_valence_band_eV": 0.08}, "ground_state": {"method": "r²SCAN", "program": "dft", "energy_above_hull_meV_per_atom": 73, "magnetic_order": "none"}, "run_times": {"this_property": ["r²SCAN single point with band energies (12 atoms, 48 k-points, bands at 42 k-points): 26 s on 4 vCPUs (AMD EPYC).", "r²SCAN single point with band energies, 5 runs (12 atoms, 48 k-points): from 13 s (bands at 129 k-points) to 27 s (bands at 320 k-points) on 16 vCPUs (AMD EPYC), summing to 94 s.", "BoltzTraP2, band interpolation and Boltzmann transport (12 atoms, 6 bands, 495 irreducible k-points): 14 s on 4 vCPUs (AMD EPYC).", "Together these used 28 vCPU-minutes."]}}